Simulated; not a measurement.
{"formula": "MgO", "crystal": "MgO", "space_group": "Fm-3m", "property": "how much a point defect lowers the lattice thermal conductivity", "of": {"defect": "Re on Mg's site", "site": "4a (0, 0, 0)", "charge": 2, "unpaired_electrons": 3, "guest's_distance_from_that_site_in_r²SCAN_Å": 0.0, "masses_amu": {"Re": 186.2, "Mg": 24.3}, "1e20_per_cm3_as_percent_of_the_atoms": 0.092}, "series": ["Defects on Mg's site in MgO, at a charge of +2, as scatterers of heat", "Re on Mg's site in MgO, at each charge, as a scatterer of heat", "Re on Mg's site in different crystals, at a charge of +2, as a scatterer of heat"], "method": {"programs": "VASP 6.6.1 for the forces, phono3py 4.13 for three-phonon scattering and the Boltzmann equation, FourPhonon 1.3 for four-phonon scattering, and our own scripts for the sum over the three lowest branches, isotope scattering (by Tamura's formula), relaxations, force constants and T-matrix", "steps": ["The defect's spin and starting structure were taken from a separate search of ours in VASP, among several structures. By that search's energies in r²SCAN, set against HSE06's band edges, this is its stable charge for Fermi levels from 1.12 to 3.61 eV above the valence-band top, in a gap of 6.54 eV.", "It was relaxed in r²SCAN in supercells of 64 and 216 sites, and from r²SCAN's structure in HSE06 and in PBEsol in 64, each at that method's own lattice constants, in a uniform background charge, with its spin held. Since one k-point can distort a defect in the small supercell, r²SCAN relaxed it there with 4 symmetric ones, and the force that one alone then leaves was taken out of the other two methods' relaxations. Its distances and stretching constants are given for the large supercell in r²SCAN, and for the small one in the other two. ", "In each of those, force constants were calculated for the guest and its first neighbours, and for any far-moved or spin-bearing atoms and their neighbours, by moves of ±0.02 Å, with symmetry used for equivalent atoms. In r²SCAN's small supercell that was done for the nearest 19 atoms, out to about the second neighbours, and every method takes the outer ones' part from there. HSE06 and PBEsol take the change from the small supercell to the large one from r²SCAN. Further out, to about 8 Å, the change in the force constants comes from the defect's strain and the pure crystal's third-order constants.", "Each phonon's rate of scattering is the T-matrix's, which holds to all orders for one defect in an endless crystal (after Mingo and others, 2010). It's averaged over the defect's orientations, multiplied by the concentration, and added to the phonon's other rates. A rate that is given for a frequency is a weighted mean over the phonons within about 12% of it, each scaled to it as the fourth power (or within about 20% and as the square, for the pure crystal's). So near a sharp resonance it can be far from the rate at that very frequency. Mass and bonds interfere, so their separate parts don't add up to the whole. A resonance here is a frequency at which one scattering channel's phase shift rises through an odd multiple of π/2, where that channel scatters as strongly as it can. It may be sharp or very broad, and is counted only if the shift goes on by at least 0.1π before it falls back. The shifts are found with the crystal's spectrum smoothed over about 0.2% of its highest frequency, so a resonance that needs a sharper feature of that spectrum, such as a flat band's edge, isn't counted. In 200 tests on coarser grids of frequencies and wavevectors, 96% gave the same result within 3%. In the others the lowest resonance moved by up to 60%, or was found on only one grid.", "The pure crystal was relaxed in each method, at 0 K and with no thermal expansion. HSE06's was relaxed in r²SCAN with the hybrid's change in the forces and stress added, as found in a supercell of 64 atoms.", "Its harmonic force constants come from moving each atom by ±0.02 Å, in r²SCAN in a supercell of 216 atoms. HSE06's and PBEsol's are those, plus the method's own difference from r²SCAN in 64 atoms. Each supercell has one k-point, away from Γ, and a cutoff of 420 eV. The dipoles' long-range part has VASP's Born charges in PBEsol, and the electronic permittivity in r²SCAN from our DFT code. It's multiplied by 1.01 in HSE06 and 0.92 in PBEsol, as fitted to their distant force constants.", "Its third- and fourth-order constants were fitted to the forces in small, randomly shaken supercells, in r²SCAN and in PBEsol. HSE06 has no fit of its own. It takes r²SCAN's, with the third order multiplied by 0.98, the ratio of the two methods' cubic forces in one shaken supercell.", "The conductivity is the lattice's alone, with three-phonon, four-phonon and natural isotope scattering, and is a mean over directions unless one is named. Relaxation times were summed over a mesh of 29,791 wavevectors, except in the three lowest branches, which our own script summed over 6,000 distinct ones that crowd towards Γ. There the three- and four-phonon rates are interpolated, with the three-phonon ones near Γ calculated on meshes two and four times as fine. For longer waves than were calculated, both are taken to fall as the square of the frequency. What the full solution of the Boltzmann equation adds to the relaxation times' result was taken from a mesh of 9,261 wavevectors, and the tunnelling between branches was added."], "known_error": "This method missed our pass mark against measurements at 300 K. For 11 impurities that give few free carriers, r²SCAN's added thermal resistivity is typically off by a factor of 1.6, either way, where the mark was 1.5. The worst three are off by 2.5 to 3, and the conductivity itself typically by 22%. Of 21 pairs of their samples that differ clearly, 15 are in the right order. A twelfth impurity gave no result. No oxide is in that check. It's much worse for dopants that give free carriers. For five in Si, 3C-SiC and GaN, the measured added resistivity is typically four times r²SCAN's, and can be far more, probably because the carriers' own scattering is left out. So these values aren't those of a crystal with that many free carriers. The change in the force constants is cut off beyond the nearest atoms, in every method alike. Against r²SCAN's own forces for a frozen sound wave, on ten dopants, that put the bonds' part of the scattering off by about 10% in the middle of the acoustic band, and by a typical factor of 1.5 (2.7 at worst) at the lowest frequencies tested, either way. Against published calculations of 12 defects, r²SCAN's added resistivity is within 40% for nine. For three shallow dopants it's about two to four times smaller than theirs, which we haven't explained."}, "results": {"r²SCAN": {"mean_conductivity_at_300_K_without_free_carriers_W_per_m_K": {"pure": 50.4, "1e17 per cm³": 50.3, "1e18 per cm³": 50.0, "1e19 per cm³": 47.0, "1e20 per cm³": 33.3, "1e21 per cm³": 12.3}, "defects_per_cm3_that_lower_it_by": {"a tenth": 1.7e+19, "half": 2.3e+20}, "with_1e20_defects_per_cm3": {"fall_at_300_K_percent": 34, "added_thermal_resistivity_at_300_K_m_K_per_kW": 10, "conductivity_at_300_K_with_part_of_the_scattering_W_per_m_K": {"the change of mass alone": 39.2, "the change of the bonds alone": 44.8}, "other_conductivities_W_per_m_K": {"at 200 K": {"pure": 81.8, "with_defects": 43.5}, "at 400 K": {"pure": 36.0, "with_defects": 26.5}, "at 600 K": {"pure": 22.3, "with_defects": 18.2}, "with boundaries that limit free paths to 20 nm, at 300 K": {"pure": 19.7, "with_defects": 15.9}, "with boundaries that limit free paths to 100 nm, at 300 K": {"pure": 32.9, "with_defects": 23.4}, "with boundaries that limit free paths to 1000 nm, at 300 K": {"pure": 44.2, "with_defects": 29.1}}, "below_which_half_of_the_heat_is_carried_by_relaxation_times_at_300_K": {"frequency_THz": {"pure": 6.9}, "free_path_nm": {"pure": 33}}, "mean_scattering_rates_of_phonons_at_300_K_per_ns": {"2 THz": {"by_the_defects": 5.4, "by_their_mass_alone": 9.9, "by_their_bonds_alone": 0.046, "in_the_pure_crystal": 55}, "3 THz": {"by_the_defects": 54, "by_their_mass_alone": 420, "by_their_bonds_alone": 0.25, "in_the_pure_crystal": 140}, "4 THz": {"by_the_defects": 370, "by_their_mass_alone": 200, "by_their_bonds_alone": 0.84, "in_the_pure_crystal": 300}, "6 THz": {"by_the_defects": 130, "by_their_mass_alone": 47, "by_their_bonds_alone": 6.0, "in_the_pure_crystal": 330}, "8 THz": {"by_the_defects": 80, "by_their_mass_alone": 27, "by_their_bonds_alone": 43, "in_the_pure_crystal": 370}, "12 THz": {"by_the_defects": 180, "by_their_mass_alone": 22, "by_their_bonds_alone": 170, "in_the_pure_crystal": 540}}}, "lowest_resonance": {"frequency_THz": 4.4}, "the_guest's_neighbours": [{"to": "6 O", "distance_Å": 2.05, "stretching_constant_eV_per_Å2": 10.6}], "Mg's_neighbours_in_the_pure_crystal": [{"to": "6 O", "distance_Å": 2.1, "stretching_constant_eV_per_Å2": 1.4}], "principal_stiffnesses_against_moving_that_atom_alone_eV_per_Å2": {"Re": [36.6, 36.6, 36.6], "Mg in the pure crystal": [12.3, 12.3, 12.3]}}, "HSE06": {"mean_conductivity_at_300_K_without_free_carriers_W_per_m_K": {"pure": 51.2, "1e17 per cm³": 51.2, "1e18 per cm³": 50.8, "1e19 per cm³": 47.8, "1e20 per cm³": 33.4, "1e21 per cm³": 12.2}, "defects_per_cm3_that_lower_it_by": {"a tenth": 1.6e+19, "half": 2.2e+20}, "with_1e20_defects_per_cm3": {"fall_at_300_K_percent": 35, "added_thermal_resistivity_at_300_K_m_K_per_kW": 10, "conductivity_at_300_K_with_part_of_the_scattering_W_per_m_K": {"the change of mass alone": 39.6, "the change of the bonds alone": 45.1}, "other_conductivities_W_per_m_K": {"at 200 K": {"pure": 83.3, "with_defects": 43.6}, "at 400 K": {"pure": 36.7, "with_defects": 26.7}, "at 600 K": {"pure": 22.6, "with_defects": 18.3}, "with boundaries that limit free paths to 20 nm, at 300 K": {"pure": 19.8, "with_defects": 15.9}, "with boundaries that limit free paths to 100 nm, at 300 K": {"pure": 33.2, "with_defects": 23.3}, "with boundaries that limit free paths to 1000 nm, at 300 K": {"pure": 44.8, "with_defects": 29.1}}, "below_which_half_of_the_heat_is_carried_by_relaxation_times_at_300_K": {"frequency_THz": {"pure": 6.8}, "free_path_nm": {"pure": 34}}, "mean_scattering_rates_of_phonons_at_300_K_per_ns": {"2 THz": {"by_the_defects": 5.4, "by_their_mass_alone": 10, "by_their_bonds_alone": 0.038, "in_the_pure_crystal": 53}, "3 THz": {"by_the_defects": 54, "by_their_mass_alone": 430, "by_their_bonds_alone": 0.27, "in_the_pure_crystal": 130}, "4 THz": {"by_the_defects": 360, "by_their_mass_alone": 200, "by_their_bonds_alone": 0.91, "in_the_pure_crystal": 290}, "6 THz": {"by_the_defects": 140, "by_their_mass_alone": 47, "by_their_bonds_alone": 7.6, "in_the_pure_crystal": 330}, "8 THz": {"by_the_defects": 84, "by_their_mass_alone": 27, "by_their_bonds_alone": 53, "in_the_pure_crystal": 370}, "12 THz": {"by_the_defects": 190, "by_their_mass_alone": 22, "by_their_bonds_alone": 180, "in_the_pure_crystal": 540}}}, "lowest_resonance": {"frequency_THz": 4.4}, "the_guest's_neighbours": [{"to": "6 O", "distance_Å": 2.04, "stretching_constant_eV_per_Å2": 10.2}], "Mg's_neighbours_in_the_pure_crystal": [{"to": "6 O", "distance_Å": 2.1, "stretching_constant_eV_per_Å2": 1.3}], "principal_stiffnesses_against_moving_that_atom_alone_eV_per_Å2": {"Re": [37.5, 37.5, 37.5], "Mg in the pure crystal": [12.3, 12.3, 12.3]}}, "PBEsol": {"mean_conductivity_at_300_K_without_free_carriers_W_per_m_K": {"pure": 50.5, "1e17 per cm³": 50.5, "1e18 per cm³": 50.2, "1e19 per cm³": 47.1, "1e20 per cm³": 32.9, "1e21 per cm³": 11.8}, "defects_per_cm3_that_lower_it_by": {"a tenth": 1.6e+19, "half": 2.1e+20}, "with_1e20_defects_per_cm3": {"fall_at_300_K_percent": 35, "added_thermal_resistivity_at_300_K_m_K_per_kW": 11, "conductivity_at_300_K_with_part_of_the_scattering_W_per_m_K": {"the change of mass alone": 39.3, "the change of the bonds alone": 44.0}, "other_conductivities_W_per_m_K": {"at 200 K": {"pure": 81.1, "with_defects": 42.4}, "at 400 K": {"pure": 36.2, "with_defects": 26.3}, "at 600 K": {"pure": 22.3, "with_defects": 18.1}, "with boundaries that limit free paths to 20 nm, at 300 K": {"pure": 20.0, "with_defects": 16.0}, "with boundaries that limit free paths to 100 nm, at 300 K": {"pure": 33.5, "with_defects": 23.5}, "with boundaries that limit free paths to 1000 nm, at 300 K": {"pure": 44.8, "with_defects": 29.0}}, "below_which_half_of_the_heat_is_carried_by_relaxation_times_at_300_K": {"frequency_THz": {"pure": 6.9}, "free_path_nm": {"pure": 30}}, "mean_scattering_rates_of_phonons_at_300_K_per_ns": {"2 THz": {"by_the_defects": 6.4, "by_their_mass_alone": 12, "by_their_bonds_alone": 0.056, "in_the_pure_crystal": 55}, "3 THz": {"by_the_defects": 76, "by_their_mass_alone": 500, "by_their_bonds_alone": 0.31, "in_the_pure_crystal": 150}, "4 THz": {"by_the_defects": 420, "by_their_mass_alone": 170, "by_their_bonds_alone": 0.91, "in_the_pure_crystal": 290}, "6 THz": {"by_the_defects": 120, "by_their_mass_alone": 45, "by_their_bonds_alone": 8.2, "in_the_pure_crystal": 310}, "8 THz": {"by_the_defects": 83, "by_their_mass_alone": 25, "by_their_bonds_alone": 58, "in_the_pure_crystal": 350}, "12 THz": {"by_the_defects": 190, "by_their_mass_alone": 20, "by_their_bonds_alone": 190, "in_the_pure_crystal": 550}}}, "lowest_resonance": {"frequency_THz": 4.1}, "the_guest's_neighbours": [{"to": "6 O", "distance_Å": 2.05, "stretching_constant_eV_per_Å2": 10.0}], "Mg's_neighbours_in_the_pure_crystal": [{"to": "6 O", "distance_Å": 2.1, "stretching_constant_eV_per_Å2": 1.3}], "principal_stiffnesses_against_moving_that_atom_alone_eV_per_Å2": {"Re": [35.3, 35.3, 35.3], "Mg in the pure crystal": [11.8, 11.8, 11.8]}}}, "agreement": "At 300 K, 1e20 of these defects per cm³ lower the mean conductivity by 34% in r²SCAN, 35% in HSE06 and 35% in PBEsol. So the methods agree closely on the added resistivity, whose largest value is 1.04 times the smallest. Beside that of the Mg that it replaces, the guest's mean stiffness is 197% higher in r²SCAN, 206% higher in HSE06 and 199% higher in PBEsol. In every method the change of mass alone scatters more than that of the bonds. The lowest resonance is at 4.4 THz in r²SCAN, 4.4 THz in HSE06 and 4.1 THz in PBEsol.", "structure": {"host": {"cell_in_Å": {"r²SCAN": {"a": 4.193}, "HSE06": {"a": 4.197}, "PBEsol": {"a": 4.208}}, "sites_in_r²SCAN": [["Mg", "4a", 0.0, 0.0, 0.0], ["O", "4b", 0.5, 0.5, 0.5]], "starting_structure": "a measured one from the Crystallography Open Database"}, "the_guest's_place_in_r²SCAN_as_fractions_of_the_cell": [0.0, 0.0, 0.0], "nearby_atoms_in_r²SCAN_in_Å_from_the_guest_with_x_along_a_and_y_in_the_plane_of_a_and_b": [["Re", 0.0, 0.0, 0.0], ["O", 0.0, 0.0, 2.05], ["O", 0.0, 2.05, 0.0], ["O", -2.05, 0.0, 0.0], ["O", 2.05, 0.0, 0.0], ["O", 0.0, -2.05, 0.0], ["O", 0.0, 0.0, -2.05], ["Mg", 2.15, 2.15, 0.0], ["Mg", -2.15, -2.15, 0.0], ["Mg", -2.15, 0.0, -2.15], ["Mg", 0.0, 2.15, -2.15], ["Mg", 2.15, 0.0, 2.15], ["Mg", 0.0, -2.15, 2.15], ["Mg", 2.15, -2.15, 0.0], ["Mg", 0.0, -2.15, -2.15], ["Mg", 2.15, 0.0, -2.15], ["Mg", -2.15, 2.15, 0.0], ["Mg", -2.15, 0.0, 2.15], ["Mg", 0.0, 2.15, 2.15]]}, "notes": {"on all the methods": ["These values are for this defect alone, spread at random, with no clusters or precipitates. The higher concentrations may be far more than the crystal can dissolve.", "A charged defect comes with free carriers or with other defects that balance its charge, and their own scattering is left out, as is any heat that carriers conduct. For a shallow dopant, the free carriers can scatter more than the dopant does.", "The charge's pull on the ions is included only within the supercell. In 16 tests in r²SCAN, carrying it on to 11 Å by Coulomb's law typically raised the added resistivity by about 10% (from −4 to +21%), so it's probably a little low here, unless other charges screen that pull. The rates at the lowest frequencies typically rose by half, and at most nearly threefold, while some others fell. In 56 more tests it moved the lowest resonance by over 10% in about a tenth, and at most by a factor of two.", "Scattering by the defect's spin, or by its hopping between equivalent distortions, is left out.", "Spin–orbit coupling is left out.", "In r²SCAN, the added resistivity at 1e20 per cm³ changes by 0.73% without the finest mesh of wavevectors, by relaxation times, and by 1.4% if the second neighbours' own force constants come from the strain alone.", "The pure crystal's own force constants and scattering rates were calculated once beforehand, in 138 core-hours, which the runs below leave out.", "VASP prints its BRMIX warning once in a charged cell's first, rough run, since that starts from neutral atoms' density. That one is harmless."]}, "run_times": ["r²SCAN relaxation in VASP, 3 runs (64 to 216 atoms): 465 to 10,933 s each on 32 vCPUs (AMD EPYC, Intel Xeon).", "r²SCAN relaxation in VASP (64 atoms): 110 s on 16 vCPUs (AMD EPYC).", "r²SCAN force constants in VASP (64 atoms): 1,199 s on 16 vCPUs (AMD EPYC).", "the change in the force constants, and the supercell's stability, 4 runs: 2 to 3 s each on 4 vCPUs (AMD EPYC).", "r²SCAN force constants in VASP, 2 runs (216 atoms): 6,672 to 7,039 s each on 32 vCPUs (AMD EPYC).", "the T-matrix, and the Boltzmann equation in phono3py, 3 runs: 339 to 371 s each on 16 vCPUs (AMD EPYC, Intel Xeon).", "the scattering's phase shifts, for any resonances, 3 runs: 55 to 95 s each on 16 vCPUs (AMD EPYC, Intel Xeon).", "HSE06 relaxation in VASP (64 atoms): 1,816 s on 16 vCPUs (AMD EPYC).", "HSE06 single point, with the orbitals' phases, in VASP (64 atoms): 1,191 s on 16 vCPUs (AMD EPYC).", "HSE06 force constants in VASP (64 atoms): 5,791 s on 16 vCPUs (Intel Xeon).", "PBEsol relaxation in VASP (64 atoms): 95 s on 16 vCPUs (AMD EPYC).", "PBEsol force constants in VASP (64 atoms): 371 s on 16 vCPUs (Intel Xeon)."]}